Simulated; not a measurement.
{"formula": "K3Ta2AsSe11", "space_group": "Cc", "property": "effective masses", "method": {"name": "r²SCAN+rVV10 without spin–orbit coupling or phonons, as the bare bands' conductivity masses, averaged over each edge's carriers at 300 K", "program": "The DFT code and BoltzTraP2 26.3.1", "known_error": "We have no test on bands as narrow as its holes', whose masses depend strongly on the functional, and whose real carriers often hop as small polarons, while in our tests the electrons' masses of 12 semiconductors were 8% off HSE06's."}, "notes": ["A carrier's mass is the harmonic mean over directions.", "The distance to the next band is the least at one k-point, among the states within 0.1 eV of the edge.", "Spin–orbit coupling on its heavy atoms can change the masses markedly.", "Coordinates of k are in the reciprocal axes of the conventional cell.", "The remaining notes are on the crystal's structure and ground state.", "The gap in r²SCAN+rVV10 is typically 20 to 30% too narrow, by our tests."], "caution": "Some of these results are doubtful; see the notes after them.", "structure": {"cell": {"a": 14.902, "b": 12.882, "c": 9.946, "beta": 100.61}, "sites": [["K", "4a", 0, 0.0674, 0], ["K", "4a", 0.1174, 0.417, 0.7547], ["K", "4a", 0.2431, 0.0751, 0.6626], ["Ta", "4a", 0.1988, 0.2286, 0.2728], ["Ta", "4a", 0.3832, 0.2921, 0.0878], ["As", "4a", 0.4604, 0.1495, 0.8173], ["Se", "4a", 0.0372, 0.1703, 0.6742], ["Se", "4a", 0.087, 0.3117, 0.0724], ["Se", "4a", 0.1174, 0.3497, 0.4268], ["Se", "4a", 0.1271, 0.076, 0.3299], ["Se", "4a", 0.2031, 0.2019, 0.0127], ["Se", "4a", 0.2986, 0.4656, 0.0264], ["Se", "4a", 0.3078, 0.4062, 0.2521], ["Se", "4a", 0.332, 0.248, 0.4838], ["Se", "4a", 0.3683, 0.1554, 0.2945], ["Se", "4a", 0.3915, 0.3159, 0.8284], ["Se", "4a", 0.395, 0.0922, 0.0123]], "relaxed_in": "r²SCAN+rVV10", "starting_structure": "a measured one from the Crystallography Open Database"}, "values": {"electron_mass_mₑ": 1.3, "electron_masses_by_direction_mₑ": {"at 7° from [10−1]": 0.56, "at 16° from [101]": 2.5, "along b": 5.8}, "electron_density_of_states_mass_mₑ": 2.6, "effective_density_of_conduction_states_at_300_K_per_cm3": 1.1e+20, "conduction_bottom_at": "near k = (0.85, 0, −0.58)", "distance_to_the_next_conduction_band_eV": 0.0, "hole_mass_mₑ": 7.9, "hole_masses_by_direction_mₑ": {"along [10−1]": 4.2, "along b": 14, "at 22° from [101]": 14}, "hole_density_of_states_mass_mₑ": 11, "effective_density_of_valence_states_at_300_K_per_cm3": 9.3e+20, "valence_top_at": "near k = (0.41, 0, 0.34)", "distance_to_the_next_valence_band_eV": 0.0}, "ground_state": {"method": "r²SCAN+rVV10", "program": "dft", "energy_above_hull_meV_per_atom": 0, "magnetic_order": "none"}, "notes_on_the_results": {"notes": ["The valence band comes within 0.02 eV of its top at a point near k = (0, 0.65, 0) too.", "HSE06 puts the valence top near k = (0.44, 0, 0.27), so the holes' masses may differ from these."]}, "run_times": {"this_property": ["r²SCAN+rVV10 single point with band energies, 7 runs (34 atoms, 12 k-points): from 13 s (bands at 2 k-points) to 9.8 min (bands at 320 k-points) on 16 vCPUs, summing to 41 min.", "BoltzTraP2, band interpolation and Boltzmann transport (34 atoms, 10 bands, 662 irreducible k-points): 14 s on 4 vCPUs (AMD EPYC).", "Together these used 11 vCPU-hours."]}}